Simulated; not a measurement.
{"formula": "MoP", "space_group": "P-6m2", "property": "dilute substitutional solute", "of": {"solute": "Ca"}, "method": {"name": "r²SCAN supercell, relaxed in a fixed cell and corrected for its strain", "program": "dft", "known_error": "In pure non-magnetic metals, plain r²SCAN missed 22 measured heats of solution by 0.13 eV on average and up to 0.5, 32 changes of volume by 0.6 Å³ and up to 3.8, with transition metals' the worst, and 18 bindings with a vacancy by 0.07 eV and up to 0.2, and all three heats at saturation were 0.3 to 0.7 eV too high; no compound was checked."}, "notes": ["One atom of Ca took the place of one of Mo or P in a supercell of 54 atoms that repeats every 9.5 Å, and the atoms were relaxed in the fixed cell. Each of two unlike sites was calculated.", "No site between the atoms was calculated. Each relaxation kept its starting symmetry, so a lower form with less would have been missed. Zero-point motion and the entropy of vibrations are left out."], "caution": "Some of these results are doubtful; see the notes after them.", "structure": {"cell": {"a": 3.235, "c": 3.182}, "sites": [["Mo", "1a", 0, 0, 0], ["P", "1d", "1/3", "2/3", 0.5]], "relaxed_in": "r²SCAN", "starting_structure": "a measured one from the Crystallography Open Database"}, "values": {"replaces": "Mo", "heat_of_solution_from_its_element_eV": 0.46, "chemical_potential_of_the_replaced_atom_for_that_heat_from_its_element_eV": -1.16, "heat_of_solution_at_saturation_eV": 2.77, "change_of_volume_Å3_per_solute_atom": 11.4, "strongest_binding_with_a_neighbouring_vacancy_that_is_not_rare_at_that_chemical_potential_eV": 0.58, "that_vacancy_is_of": "Mo"}, "ground_state": {"method": "r²SCAN", "program": "dft", "energy_above_hull_meV_per_atom": 0, "magnetic_order": "none"}, "notes_on_the_results": {"notes": ["Its heat of solution on Mo is 0.46 eV, counted from fcc Ca (space group Fm-3m). That is for the growth of the host that favours the solute most, with a chemical potential, counted from the element at 0 K, of −1.16 eV for Mo, in equilibrium with solid MoP₂ from the Materials Project. It would be 4.52 eV on P, in the growth that favours each. So those differences aren't site preferences. In a growth in which the host is poorest in Mo, the Ca prefers the site of Mo to that of P by 5.22 eV. In a growth in which the host is poorest in P, the Ca prefers the site of Mo to that of P by 2.89 eV. At saturation the heat on Mo is 2.77 eV, with chemical potentials, counted from the elements at 0 K, of −1.70 eV for Ca and −0.55 eV for Mo, in equilibrium with solid CaP from the Materials Project. The higher that is, the less dissolves.", "Relaxing moves the nearest atoms: 6 P by 0.13 Å outwards on average. By the cell's stress and the host's bulk modulus, each atom of Ca would swell the crystal by 11.4 Å³, or 79% of a mean atom's volume. For the fixed cell's strain, 0.08 eV has been taken off its energy there. For so large a misfit, larger cells changed the heats by up to 0.2 eV in our tests. No moment was put on the solute.", "Its binding energy with a vacancy of Mo at 3.23 Å is 0.58 eV, so they attract. There the Ca, which is on Mo, moves 0.13 Å towards the empty site. With other neighbours it is 0.83 eV for P at 2.45 Å and −1.04 eV for Mo at 3.18 Å. Each is counted from the solute and the vacancy in cells of their own, with every cell corrected for its strain. A lone vacancy takes 1.27 eV on Mo and 2.91 eV on P, in the growth for which the heat of solution is given. A kind that takes over 0.3 eV more than the cheapest is rare, and its binding doesn't count."]}, "run_times": {"this_property": ["Choice of a supercell: 3 s on 16 vCPUs (AMD EPYC).", "r²SCAN single point, 3 runs (2 atoms, 18×18×18 k-mesh): 6 to 9 s each on 4 vCPUs (AMD EPYC), summing to 21 s.", "r²SCAN single point, 14 runs: from 36 s (54 atoms, 3×3×3 k-mesh, spin-polarised) to 3.4 min (53 atoms, 6×6×6 k-mesh) on 16 vCPUs, summing to 18 min.", "r²SCAN relaxation in a fixed cell, 14 runs (3×3×3 k-mesh): from 23 s to 65 s (both of those: 54 atoms, 5 steps) on 16 vCPUs (AMD EPYC), summing to 8.1 min.", "Together these used 7.1 vCPU-hours.", "Its runs, timed or not, include those on the perfect crystal, but not any shared ones behind its elements' energies and its competing phases."]}}